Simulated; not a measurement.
{"formula": "Ta2S3", "space_group": "P2_1/m", "property": "surface energy and work function", "of": {"face": "(1 0 -2)", "terminations": ["S, with Ta (out of TaS) at 0.88 Å and S at 1.06 Å beneath it as cut", "S (out of TaS), with Ta at 0.54 Å, S at 1.47 Å, Ta at 1.77 Å, TaS at 2.33 Å and S at 2.52 Å beneath it as cut"]}, "method": {"name": "r²SCAN on a slab", "program": "dft", "known_error": "In our r²SCAN tests, work functions were 0.2 eV too low on average and up to 0.7 (37 faces of 16 crystals), and five elements' mean surface energies within 21% of measurement; compounds' are untested."}, "notes": ["The surface stress is rough: in our test on one face of a metal, it went from 0.8 to 1.9 N/m with the mesh and the thickness.", "The cut isn't flat, but goes round some atoms.", "The cut breaks 11.1 Ta–S (2.59 to 2.79 Å) and 2.2 Ta–Ta (3.23 Å) bonds per nm², for the two new faces together.", "The slab's two sides differ, so its energy and stress are their means, and any pair of numbers is in the order of the terminations.", "The slab is bare and stoichiometric. A learned potential (PET-OMat) chose its cut and starting positions, from which r²SCAN relaxed it, with its middle held. A reconstruction may have been missed, and no other thickness was tried.", "The values leave out spin–orbit coupling."], "values": {"mean_surface_energy_J_per_m2": 0.71, "work_function_eV": [4.9, 4.04], "mean_tensile_surface_stress_averaged_over_directions_N_per_m": 0.5, "outer_atoms_move_out_from_slab_middle_A": [{"S": 0.02}, {"S": 0.29}]}, "structure": {"cell": {"a": 6.217, "b": 3.326, "c": 8.853, "beta": 102.96}, "sites": [["Ta", "2e", 0.1191, 0.25, 0.1373], ["Ta", "2e", 0.3159, 0.25, 0.5072], ["S", "2e", 0.5212, 0.25, 0.3002], ["S", "2e", 0.736, 0.25, 0.0137], ["S", "2e", 0.9648, 0.25, 0.6556]], "relaxed_in": "r²SCAN", "starting_structure": "a calculated one, made by putting other elements into a structure from the Materials Project or the Crystallography Open Database and relaxing it with the learned potential PET-OMat", "slab": {"atoms": 30, "thickness_A": 11.9, "surface_cell": {"a": 3.33, "b": 13.55, "gamma": 90.0}}}, "ground_state": {"method": "r²SCAN", "program": "dft", "energy_above_hull_meV_per_atom": 64, "magnetic_order": "none"}, "notes_on_the_results": {"notes": ["The remaining notes are on the crystal's structure and ground state.", "The crystal lies 64 meV per atom above another structure of this formula, one built by analogy with a form of Ta₃NbS₆, in space group P6_322."]}, "run_times": {"this_property": ["The learned potential PET-OMat, first guess at the structure, which DFT may not use (10 atoms): 6 s on 4 vCPUs (Intel Xeon).", "The learned potential PET-OMat, screening and relaxations of candidate slabs, 3 runs (at most 112 atoms): from 61 s (1 face) to 3.2 min (13 faces) on 16 vCPUs, summing to 5.8 min.", "r²SCAN relaxation in a fixed cell (30 atoms, 44 k-points, cell with vacuum, 6 steps): 29 s on 16 vCPUs (AMD EPYC).", "r²SCAN single point, 2 runs: 53 s (10 atoms, 1,224 k-points) and 97 s (30 atoms, 102 k-points, cell with vacuum) on 4 vCPUs (Intel Xeon 6975P-C).", "r²SCAN relaxation in a fixed cell, 2 runs (33 k-points, cell with vacuum, 6 steps): 48 s (30 atoms) and 2.5 min (40 atoms) on 16 vCPUs.", "r²SCAN single point, 4 runs: from 8 s (10 atoms, 1,156 k-points) to 3.3 min (40 atoms, 68 k-points, cell with vacuum) on 16 vCPUs, summing to 4.8 min.", "Together these used 4.0 vCPU-hours.", "These runs were for 3 cuts of its faces together."]}}